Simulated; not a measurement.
{"formula": "YMn2Al2C", "space_group": "P4/mmm", "property": "magnetic ground state among collinear orders", "method": {"name": "r²SCAN", "program": "dft", "known_error": "On metals of V to Ni other than oxides and halides in our tests, it told rightly whether a magnet has a net moment or is an antiferromagnet in 82 of 96, made strong magnets' net moments 14% too large on average, and gave moments to 13 of 22 that have no magnetic order. Its competing phases and elements may have used any of our builds. Put on one zero, their energies agreed within 0.13 meV per atom in nine of ten, but about one magnetic run in fifty ended in another state."}, "notes": ["The moments are spins alone, and a site's is that within a sphere whose radius is about 0.4 of its atom's shortest bond.", "Plain r²SCAN's moments in the antiferromagnetic metals that we tested were about right where the measured ones are large, but 1 to 2 μB too high where those are about 2 μB or less. Plain r²SCAN also gives moments, small or large, to many metals that have no magnetic order."], "caution": "Some of these results are doubtful; see the notes after them.", "structure": {"cell": {"a": 4.021, "c": 5.651}, "sites": [["Y", "1a", 0, 0, 0], ["Mn", "2e", 0, 0.5, 0.5], ["Al", "2h", 0.5, 0.5, 0.2234], ["C", "1b", 0, 0, 0.5]], "relaxed_in": "r²SCAN", "starting_structure": "a calculated one from the Alexandria database"}, "values": {"magnetic_order": "antiferromagnetic", "kind_of_order_is_decided_in_this_method": true, "net_moment_μB_per_formula_unit": 0.0, "site_moments_μB": {"Mn": [2.6, -2.6], "Al": [0.1, -0.1], "C": [0.24, -0.24]}, "list_of_orders": [{"order": "the ground state's order (spins opposed in none of the Mn–Mn pairs at 2.84 Å, all at 5.65 Å and none at 5.69 Å)", "energy_meV_per_magnetic_atom": -17.7}, {"order": "parallel spins", "energy_meV_per_magnetic_atom": 0}, {"order": "spins opposed in half of the Mn–Mn pairs at 2.84 Å, none at 5.65 Å and none at 5.69 Å", "energy_meV_per_magnetic_atom": 4.4}, {"order": "spins opposed in half of the Mn–Mn pairs at 2.84 Å, all at 5.65 Å and none at 5.69 Å", "energy_meV_per_magnetic_atom": 53}, {"order": "spins opposed in all of the Mn–Mn pairs at 2.84 Å, all at 5.65 Å and none at 5.69 Å", "energy_meV_per_magnetic_atom": 122}]}, "ground_state": {"method": "r²SCAN", "program": "dft", "energy_above_hull_meV_per_atom": 101}, "notes_on_the_results": {"notes": ["By their coarse meshes of k-points, the list's energies can be several meV off.", "Spins are parallel out to 4.02 Å, and opposed in all of the Mn–Mn pairs at 5.65 Å and in none at 5.69 Å. The spins form alternating (001) layers, 5.7 Å apart.", "This is the lowest state found from 21 collinear starts. The list's distances and energies, per Mn, are from rougher runs with fewer k-points, on one structure close to the final one. With the two compared states relaxed and with the full k-points, this state lies 16.6 meV per Mn below parallel spins. The list leaves out further states, from +128 up."]}}